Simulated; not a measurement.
{"formula": "LiAg3Mn2O6", "space_group": "C2/m", "property": "electric field gradients and quadrupole couplings", "method": {"name": "r²SCAN+U (U = 1.7 eV on Mn)", "program": "dft", "known_error": "In our tests on 74 crystals, none a known magnet or with a U, 83 quadrupole couplings lay typically 10% from the measured ones, but small ones can be far off, and in four salts with nearly degenerate d orbitals Fe's Mössbauer splittings were mostly 1.6 to 3 times too large."}, "notes": ["The gradients are for atoms at rest. Vzz is the tensor's principal value of largest size. A coupling is the size of eQVzz/h, for the isotope's tabulated quadrupole moment Q (Stone, IAEA, INDC(NDS)-0833, 2021). A site's number counts its element's sites in the structure's order.", "The gradients are those of the magnetic state, whose order, uneven filling of the orbitals or slight distortion can give a site a gradient or an asymmetry that the structure's symmetry forbids. Where it makes a site's atoms differ, the largest is given. An NQR line leaves out the hyperfine field of that order, which would split it.", "The remaining notes are on the crystal's structure and ground state.", "In our tests on oxides, the gap in r²SCAN with a U missed measured ones by 0.5 eV on average, and was about as often too wide as too narrow.", "r²SCAN+U can choose the wrong magnetic order, or give one to a crystal that really has none."], "structure": {"cell": {"a": 5.062, "b": 8.758, "c": 6.388, "beta": 105.38}, "sites": [["Li", "2a", 0, 0, 0], ["Ag", "2d", 0, 0.5, 0.5], ["Ag", "4h", 0, 0.1688, 0.5], ["Mn", "4g", 0, 0.3333, 0], ["O", "4i", 0.4132, 0, 0.1627], ["O", "8j", 0.1248, 0.1784, 0.838]], "relaxed_in": "r²SCAN+U (U = 1.7 eV on Mn)", "starting_structure": "a calculated one, made by putting other elements into a structure from the Materials Project or the Crystallography Open Database and relaxing it with the learned potential PET-OMat"}, "values": {"sites": {"Li": {"Vzz_1e21_V_per_m2": 0.01, "asymmetry": 0.05, "isotope": "7Li", "quadrupole_coupling_size_MHz": 0.0098, "highest_NQR_line_MHz": 0.0049}, "Ag1": {"Vzz_1e21_V_per_m2": -17.1, "asymmetry": 0.03}, "Ag2": {"Vzz_1e21_V_per_m2": -17.1, "asymmetry": 0.03}, "Mn": {"Vzz_1e21_V_per_m2": 1.91, "asymmetry": 0.06, "Vzz_axis": "at 58° to its shortest bond (to O)", "isotope": "55Mn", "quadrupole_coupling_size_MHz": 15.3, "highest_NQR_line_MHz": 4.58}, "O1": {"Vzz_1e21_V_per_m2": -8.75, "asymmetry": 0.34, "isotope": "17O", "quadrupole_coupling_size_MHz": 5.42, "highest_NQR_line_MHz": 1.59}, "O2": {"Vzz_1e21_V_per_m2": -8.69, "asymmetry": 0.34, "isotope": "17O", "quadrupole_coupling_size_MHz": 5.38, "highest_NQR_line_MHz": 1.58}}}, "ground_state": {"method": "r²SCAN+U", "program": "dft", "energy_above_hull_meV_per_atom": 0, "magnetic_order": "antiferromagnetic"}, "notes_on_the_results": {"notes": ["By Löwdin's projections, Mn's d orbitals hold 4.96 electrons, and dxy + dx²−y² − (dxz + dyz)/2 − dz² is 0.00, with z along the axis of Vzz. These counts move charge from anions to cations, so they compare only between sites with like neighbours, and to about 0.03 electron. A positive imbalance makes Vzz more positive, but uneven p orbitals, which aren't counted, often outweigh it."]}, "run_times": {"this_property": ["r²SCAN+U single point with electric field gradients (24 atoms, 144 k-points, spin-polarised): 28 s on 16 vCPUs (Intel Xeon).", "r²SCAN+U single point (24 atoms, 144 k-points, spin-polarised): 40 s on 16 vCPUs (Intel Xeon).", "Together these used 18 vCPU-minutes."]}}